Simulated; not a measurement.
{"formula": "La2PdPt3Ga4", "space_group": "P-4m2", "property": "orbital make-up of the electronic states", "method": {"name": "r²SCAN, with Löwdin's projections of the states", "program": "our DFT code", "known_error": "In our tests on 61 crystals, our DFT code and VASP agreed within 0.05 eV on a centre and 1 point on a share nine times in ten, but another choice of orbitals often changes a share by 10 to 60% of itself, and typically moves a centre by 0.1 eV, or by 0.3 for an early metal's d and 0.7 for a metal's p."}, "notes": ["Our DFT code projects the states on free atoms' orbitals, made orthogonal by Löwdin's method, and our own script averages over energy, so counts and shares are approximate.", "A shell's centre is the mean energy of the middle 80% of its filled states, over all its element's atoms, and its marks are the means around their 10% and 90% points. Its count includes its share of the bonds, so a formally empty shell has one too.", "Energies are from the Fermi level, and states are counted down to −12 eV, or −17 for La 5d, Ga 4s and Ga 4p. A shell may have gaps between its marks, so its centre is a mean and needn't be a level. Weight in a distant band can pull a mark far out, and the centre too.", "Densities of states are of both spins, and are converged to about 5%, except beside narrow peaks and in dips. Those at the Fermi level are averaged over about 0.1 eV, so beside a steep edge they take in its tail.", "The rest of the states lies in shells that aren't named, such as most elements' outer s, or in no orbital, as between the atoms. Most metals' empty p shells aren't projected on, so their neighbours' counts and shares take in part of that weight.", "The d shell of La is wide enough to take in part of the neighbours' states, so its weight in the filled states and at the Fermi level can be too high.", "The f shell of La is empty in the free atom, so its count is mixed in from other states, and its weight in the filled states and at the Fermi level depends much on the projection.", "These states are calculated without spin–orbit coupling, which would split Pt 5d."], "values": {"filled_shells": {"La 5d": {"electrons_per_atom": 2.0, "centre_eV": -2.72, "lower_mark_eV": -7.1, "upper_mark_eV": -0.2}, "La 4f": {"electrons_per_atom": 0.2, "centre_eV": -1.99, "lower_mark_eV": -4.9, "upper_mark_eV": -0.2}, "Pd 4d": {"electrons_per_atom": 9.3, "centre_eV": -3.37, "lower_mark_eV": -4.9, "upper_mark_eV": -2.1}, "Pt 5d": {"electrons_per_atom": 8.9, "centre_eV": -3.57, "lower_mark_eV": -5.1, "upper_mark_eV": -2.2}, "Ga 4s": {"electrons_per_atom": 1.2, "centre_eV": -6.73, "lower_mark_eV": -8.7, "upper_mark_eV": -1.6}, "Ga 4p": {"electrons_per_atom": 2.1, "centre_eV": -3.1, "lower_mark_eV": -6.3, "upper_mark_eV": -0.3}}, "states_at_the_fermi_level_per_eV_per_atom": 0.62, "mean_states_per_eV_per_atom_in_ranges_from_the_fermi_level": {"−1.5 to 0 eV": 0.48, "−0.3 to 0 eV": 0.71, "0 to 0.3 eV": 0.58, "0 to 1.5 eV": 0.47}, "shares_at_the_fermi_level_percent": {"Ga 4p": 38, "La 5d": 28, "Pt 5d": 14, "Pd 4d": 5, "Ga 4s": 4, "La 4f": 3, "the rest": 8}, "states_at_the_fermi_level_per_eV_per_atom_of_its_element": {"La 5d": 0.87, "La 4f": 0.1, "Pd 4d": 0.31, "Pt 5d": 0.29, "Ga 4s": 0.062, "Ga 4p": 0.59}}, "structure": {"cell": {"a": 4.384, "c": 10.168}, "sites": [["La", "2g", 0, 0.5, 0.2536], ["Pd", "1a", 0, 0, 0], ["Pt", "1b", 0.5, 0.5, 0], ["Pt", "2g", 0, 0.5, 0.6304], ["Ga", "1c", 0.5, 0.5, 0.5], ["Ga", "1d", 0, 0, 0.5], ["Ga", "2g", 0, 0.5, 0.8754]], "relaxed_in": "r²SCAN", "starting_structure": "a calculated one from the Alexandria database"}, "ground_state": {"method": "r²SCAN", "program": "our DFT code", "energy_above_hull_meV_per_atom": 0, "magnetic_order": "none"}, "notes_on_the_results": {"notes": ["Within 1.5 eV of the Fermi level the density of states, per eV and atom and averaged over about 0.1 eV, is highest (0.75) at −0.20 eV. It stays above half of that from −1.18 to +1.03 eV. Within 1.5 eV of the Fermi level it is lowest (0.25) at −1.35 eV."]}, "run_times": {"this_property": ["Our DFT code, r²SCAN single point with density of states (10 atoms, 256 k-points, 1,575-point k-mesh for the density of states): 37 s on 16 vCPUs (AMD EPYC)."]}}